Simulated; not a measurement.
{"formula": "RbBaTaO4", "space_group": "P2_1/m", "property": "Bader charges", "method": {"name": "r²SCAN+rVV10, with Bader's analysis of the density", "program": "our DFT code", "known_error": "In our tests on over 100 crystals, our DFT code's and VASP's mean charges of an element differed by 0.01 e in the median, and by about 0.3 e at most, in perchlorates, where our DFT code's match a calculation with all the electrons."}, "notes": ["A Bader charge is not an oxidation state: in a salt it's usually smaller, and in an alloy it also counts how the atoms share the space.", "Our own script averages the atoms' charges, and gives any maximum of the density on a bond between two like atoms of a non-metal or metalloid to those atoms.", "The values leave out spin–orbit coupling.", "The remaining notes are on the crystal's structure and ground state.", "In a wide-gap oxide of Ti, V, Nb, Ta, Mo or W, the gap in r²SCAN+rVV10 is typically 0 to 15% below the measured edge of absorption, by our tests."], "structure": {"cell": {"a": 6.918, "b": 6.257, "c": 8.109, "beta": 90.04}, "sites": [["Rb", "2e", 0.1098, 0.25, 0.3652], ["Ba", "2e", 0.3108, 0.25, 0.9109], ["Ta", "2e", 0.812, 0.25, 0.8576], ["O", "2e", 0.9336, 0.25, 0.059], ["O", "2e", 1.0053, 0.25, 0.6984], ["O", "4f", 0.3542, 0.5178, 0.1566]], "relaxed_in": "r²SCAN+rVV10", "starting_structure": "a calculated one from the Alexandria database"}, "values": {"mean_charges_e": {"Rb": 0.87, "Ba": 1.61, "Ta": 2.71, "O": -1.3}, "mean_basin_volumes_Å3": {"Rb": 27.2, "Ba": 26.5, "Ta": 12.0, "O": 19.5}}, "ground_state": {"method": "r²SCAN+rVV10", "program": "our DFT code", "energy_above_hull_meV_per_atom": 145, "magnetic_order": "none"}, "notes_on_the_results": {"notes": ["The basins leave out 18% of the cell, where the density is under 0.001 electrons per bohr³."]}, "run_times": {"this_property": ["Our DFT code, r²SCAN+rVV10 single point with Bader charges (14 atoms, 120 k-points): 19 s on 16 vCPUs (Intel Xeon)."]}}